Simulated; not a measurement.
{"formula": "C2H18CdN2O12S2", "space_group": "P-1", "property": "Bader charges", "method": {"name": "r²SCAN+rVV10, with Bader's analysis of the density", "program": "our DFT code", "known_error": "In our tests on over 100 crystals, our DFT code's and VASP's mean charges of an element differed by 0.01 e in the median, and by about 0.3 e at most, in perchlorates, where our DFT code's match a calculation with all the electrons."}, "notes": ["Sites are numbered by element in the order of the structure's list, and are given only where an element's atoms differ by 0.05 e or more.", "A Bader charge is not an oxidation state: in a salt it's usually smaller, and in an alloy it also counts how the atoms share the space.", "Our own script averages the atoms' charges, and gives any maximum of the density on a bond between two like atoms of a non-metal or metalloid to those atoms.", "The remaining notes are on the crystal's structure and ground state.", "In a crystal of molecules, the gap in r²SCAN+rVV10 was typically 35 to 45% narrower than by G₀W₀ in our tests."], "structure": {"cell": {"a": 6.873, "b": 7.154, "c": 7.33, "alpha": 74.32, "beta": 70.49, "gamma": 78.03}, "sites": [["N", "2i", 0.324, 0.4969, 0.7583], ["H", "2i", 0.0368, 0.7385, 0.3682], ["H", "2i", 0.1558, 0.6089, 0.2122], ["H", "2i", 0.2018, 0.595, 0.7219], ["H", "2i", 0.2593, 0.9582, 0.6116], ["H", "2i", 0.2649, 0.3835, 0.8746], ["H", "2i", 0.3636, 0.339, 0.5438], ["H", "2i", 0.4172, 0.941, 0.7275], ["H", "2i", 0.4101, 0.5675, 0.8033], ["H", "2i", 0.4169, 0.6878, 0.3715], ["Cd", "1a", 0, 0, 0], ["C", "2i", 0.458, 0.4169, 0.5847], ["S", "2i", 0.2069, 0.2203, 0.2513], ["O", "2i", 0.0035, 0.7418, 0.6119], ["O", "2i", 0.0543, 0.7258, 0.2332], ["O", "2i", 0.1871, 0.189, 0.0649], ["O", "2i", 0.2752, 0.9169, 0.7452], ["O", "2i", 0.3204, 0.3923, 0.1949], ["O", "2i", 0.3241, 0.0449, 0.3449]], "relaxed_in": "r²SCAN+rVV10", "starting_structure": "a measured one from the Crystallography Open Database"}, "values": {"mean_charges_e": {"N": -1.17, "H": 0.47, "Cd": 1.47, "C": 0.31, "S": 4.07, "O": -1.37}, "charges_of_unlike_sites_e": {"H1": 0.64, "H2": 0.64, "H3": 0.51, "H4": 0.64, "H5": 0.53, "H6": 0.08, "H7": 0.64, "H8": 0.5, "H9": 0.09, "O1": -1.42, "O2": -1.27, "O3": -1.41, "O4": -1.26, "O5": -1.43, "O6": -1.42}, "mean_basin_volumes_Å3": {"N": 12.8, "H": 2.8, "Cd": 14.7, "C": 7.9, "S": 3.6, "O": 16.9}}, "ground_state": {"method": "r²SCAN+rVV10", "program": "our DFT code", "energy_above_hull_meV_per_atom": 53, "magnetic_order": "none"}, "notes_on_the_results": {"notes": ["The basins leave out 2% of the cell, where the density is under 0.001 electrons per bohr³."]}, "run_times": {"this_property": ["Our DFT code, r²SCAN+rVV10 single point with Bader charges (37 atoms, 144 k-points): 25 s on 16 vCPUs (AMD EPYC)."]}}